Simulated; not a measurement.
{"formula": "TlCoPaSe3", "space_group": "Cmcm", "property": "Bader charges", "method": {"name": "r²SCAN+rVV10, with Bader's analysis of the density", "program": "our DFT code", "known_error": "In our tests on over 100 crystals, our DFT code's and VASP's mean charges of an element differed by 0.01 e in the median, and by about 0.3 e at most, in perchlorates, where our DFT code's match a calculation with all the electrons."}, "notes": ["A Bader charge is not an oxidation state: in a salt it's usually smaller, and in an alloy it also counts how the atoms share the space.", "Our own script averages the atoms' charges, and gives any maximum of the density on a bond between two like atoms of a non-metal or metalloid to those atoms.", "Electrons between the atoms, as in an electride, count as an atom's unless the density has a maximum there.", "The values leave out spin–orbit coupling.", "The remaining notes are on the crystal's structure and ground state.", "Few compounds of Pa have been made, so a missing competing phase is likelier than usual.", "A partly filled 5f shell has several states in r²SCAN, and a calculation can end in one that is up to 0.1 eV per atom above the lowest, with another gap and another ranking of the magnetic orders.", "r²SCAN puts the filled 5f levels of protactinium too high and the empty ones too low, which can close a gap, and then makes its magnetic order unreliable.", "r²SCAN+rVV10 can give a metal moments that are too large, or that the real one lacks, and can choose the wrong order.", "r²SCAN puts the magnetic metals Cr, Fe and Co too low in energy beside many of their compounds, so this crystal's energy above the hull may be too high."], "caution": "The crystal's structure or ground state is in some doubt; see the notes after the results.", "values": {"mean_charges_e": {"Tl": 0.61, "Co": 0.35, "Pa": 1.96, "Se": -0.97}, "mean_basin_volumes_Å3": {"Tl": 29.0, "Co": 14.2, "Pa": 20.1, "Se": 29.3}}, "structure": {"cell": {"a": 3.89, "b": 15.019, "c": 10.346}, "sites": [["Tl", "4c", 0, 0.2509, 0.25], ["Co", "4c", 0, 0.5328, 0.25], ["Pa", "4a", 0, 0, 0], ["Se", "4c", 0, 0.9303, 0.25], ["Se", "8f", 0, 0.3688, 0.565]], "relaxed_in": "r²SCAN+rVV10", "starting_structure": "a calculated one from the Alexandria database"}, "ground_state": {"method": "r²SCAN+rVV10", "program": "our DFT code", "energy_above_hull_meV_per_atom": 31, "magnetic_order": "ferrimagnetic", "kind_of_order_is_decided_in_this_method": false}, "notes_on_the_results": {"notes": ["The remaining notes are on the crystal's structure and ground state.", "The ground state's moments on protactinium are the spins alone, without the orbital moments that spin–orbit coupling brings. The real moments on protactinium, and their order, may be quite different, or they may vanish.", "The magnetic order is undecided, since the lowest states are too close to rank with confidence.", "The ground state's bands, in r²SCAN+rVV10, touch or overlap only slightly, and that functional can close a real gap."]}, "run_times": {"this_property": ["Our DFT code, r²SCAN+rVV10 single point with Bader charges (12 atoms, 320 k-points, spin-polarised): 2.5 min on 16 vCPUs (Intel Xeon)."]}}